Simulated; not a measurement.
{"formula": "TlPaGeO5", "space_group": "C2/c", "property": "phonon spectrum", "method": {"name": "harmonic phonons by finite displacements in r²SCAN", "program": "Our DFT code for the forces and phonopy 4.13 for the interpolation, with our own scripts for the force constants and sums", "known_error": "In our tests of r²SCAN, 11 of 136 crystals with a measured structure had an imaginary mode, and in 7 crystals whose lowest mode was at 20i to 73i cm⁻¹, VASP's lay within 9 cm⁻¹ of it."}, "notes": ["The LO–TO splitting is from Born charges and ε∞ found by perturbation theory in our DFT code with r²SCAN.", "The zone's boundary is listed only where a wave doubles the cell.", "A negative frequency is an imaginary one.", "Wavevectors q are in the reciprocal axes of the conventional cell. After ≡ comes the shortest equivalent one.", "The vibrations are calculated without spin–orbit coupling, which can shift them with such heavy atoms.", "The remaining notes are on the crystal's structure and ground state.", "Few compounds of Pa have been made, so a missing competing phase is likelier than usual.", "Where empty 5f levels set the gap, that in r²SCAN can be far narrower than a hybrid functional's, and we haven't tested it against measurement.", "With spin–orbit coupling a gap in r²SCAN is usually too narrow, so it needn't be nearer the real one than the gap without."], "caution": "Some of these results are doubtful; see the notes after them.", "values": {"has_imaginary_modes": true, "most_imaginary_frequency_cm-1": -18, "most_imaginary_at": "q = (0, 2/5, 0)", "highest_frequency_cm-1": 847, "optical_frequencies_at_gamma_cm-1": [16, 20, 44, 63, 64, 68, 78, 99, 112, 131, 134, 154, 160, 162, 181, 209, 210, 217, 223, 225, 236, 243, 251, 280, 284, 305, 328, 335, 340, 359, 371, 371, 376, 392, 397, 459, 516, 645, 647, 658, 666, 668, 789, 823, 832], "frequencies_at_zone_boundary_cm-1": {"q = (1, 0, 0) ≡ (0, 1, 0)": [7, 20, 36, 54, 56, 61, 74, 75, 82, 86, 100, 101, 130, 139, 144, 155, 169, 176, 177, 181, 220, 222, 226, 242, 251, 254, 256, 282, 295, 320, 323, 347, 378, 390, 398, 403, 407, 412, 458, 520, 640, 647, 665, 670, 778, 804, 823, 832], "q = (1/2, 1/2, 0)": [8, 22, 34, 46, 55, 59, 69, 73, 79, 88, 96, 111, 126, 133, 146, 151, 168, 176, 197, 203, 211, 215, 232, 237, 243, 252, 269, 283, 310, 334, 334, 349, 364, 366, 377, 390, 418, 423, 458, 541, 650, 651, 665, 667, 745, 804, 811, 847], "q = (0, 0, 1/2)": [18, 18, 43, 43, 50, 50, 67, 67, 89, 89, 105, 105, 143, 143, 151, 151, 160, 160, 204, 204, 232, 232, 238, 238, 247, 247, 291, 291, 303, 303, 346, 346, 361, 361, 369, 369, 408, 408, 535, 535, 650, 650, 665, 665, 779, 779, 830, 830], "q = (1/2, 1/2, 1/2)": [18, 22, 43, 48, 63, 64, 68, 74, 81, 88, 115, 121, 125, 141, 154, 161, 163, 181, 184, 199, 205, 213, 235, 239, 241, 254, 262, 283, 312, 320, 330, 345, 348, 359, 370, 391, 408, 442, 506, 534, 649, 652, 663, 666, 756, 786, 830, 843], "q = (1, 0, 1/2) ≡ (0, 1, 1/2)": [21, 21, 44, 44, 58, 58, 72, 72, 110, 110, 123, 123, 128, 128, 150, 150, 154, 154, 200, 200, 207, 207, 233, 233, 240, 240, 274, 274, 305, 305, 346, 346, 358, 358, 388, 388, 422, 422, 508, 508, 646, 646, 666, 666, 788, 788, 831, 831]}, "dispersion_cm-1": {"(ζ, 0, 0)": {"ζ = 0": [0, 0, 0, 16, 21, 44, 64, 68, 69, 78, 99, 112, 131, 134, 154, 160, 167, 181, 209, 210, 217, 225, 236, 243, 251, 280, 284, 296, 305, 328, 335, 340, 359, 371, 371, 376, 397, 421, 460, 516, 645, 647, 658, 668, 788, 789, 823, 832], "ζ = 1/2*": [14, 20, 30, 44, 50, 60, 69, 81, 83, 92, 96, 102, 124, 132, 146, 167, 168, 180, 195, 203, 207, 222, 225, 232, 248, 255, 276, 287, 291, 321, 340, 354, 357, 362, 379, 399, 416, 425, 458, 540, 650, 654, 662, 666, 762, 798, 806, 845], "ζ = 1": [7, 20, 36, 54, 56, 61, 74, 75, 82, 86, 100, 101, 130, 139, 144, 155, 169, 176, 177, 181, 220, 222, 226, 242, 251, 254, 256, 282, 295, 320, 323, 347, 378, 390, 398, 403, 407, 412, 458, 520, 640, 647, 665, 670, 778, 804, 823, 832]}, "(0, ζ, 0)": {"ζ = 0": [0, 0, 0, 16, 20, 44, 63, 64, 68, 82, 99, 114, 131, 134, 154, 160, 162, 183, 210, 210, 217, 223, 225, 243, 251, 259, 280, 303, 305, 328, 340, 358, 369, 371, 376, 392, 397, 407, 459, 516, 645, 647, 658, 666, 785, 791, 823, 832], "ζ = 1/3*": [-31, 14, 23, 32, 51, 55, 62, 67, 67, 84, 102, 108, 127, 131, 152, 163, 167, 171, 198, 201, 213, 227, 233, 242, 248, 255, 277, 289, 316, 325, 336, 354, 369, 372, 382, 396, 403, 409, 459, 517, 644, 645, 661, 667, 783, 790, 826, 833], "ζ = 1/2*": [-24, 15, 22, 39, 57, 63, 63, 69, 71, 84, 104, 112, 122, 131, 146, 162, 169, 169, 188, 195, 212, 232, 233, 238, 242, 257, 275, 285, 311, 323, 335, 346, 370, 384, 387, 397, 406, 410, 459, 518, 643, 645, 665, 666, 782, 792, 828, 833], "ζ = 1": [7, 20, 36, 54, 56, 61, 74, 75, 82, 86, 100, 101, 130, 139, 144, 155, 169, 176, 177, 181, 220, 222, 226, 242, 251, 254, 256, 282, 295, 320, 323, 347, 378, 390, 398, 403, 407, 412, 458, 520, 640, 647, 665, 670, 778, 804, 823, 832]}, "(0, 0, ζ)": {"ζ = 0": [0, 0, 0, 16, 24, 44, 64, 66, 68, 78, 99, 112, 134, 134, 154, 160, 168, 181, 209, 212, 217, 225, 236, 240, 251, 253, 280, 284, 305, 335, 340, 340, 359, 371, 371, 376, 394, 397, 516, 555, 645, 658, 659, 668, 772, 789, 823, 832], "ζ = 1/6*": [-15, 18, 22, 24, 40, 51, 63, 65, 69, 79, 101, 109, 133, 136, 155, 159, 166, 177, 207, 208, 222, 228, 236, 239, 250, 252, 282, 285, 305, 328, 335, 348, 359, 366, 372, 382, 384, 407, 518, 552, 646, 656, 660, 668, 772, 788, 824, 832], "ζ = 1/4*": [-12, 19, 27, 30, 53, 54, 61, 66, 72, 82, 102, 107, 134, 138, 155, 158, 164, 172, 206, 206, 225, 230, 237, 239, 248, 251, 284, 287, 304, 322, 335, 353, 359, 362, 372, 376, 390, 410, 521, 549, 646, 655, 661, 668, 773, 786, 825, 832], "ζ = 1/2": [18, 18, 43, 43, 50, 50, 67, 67, 89, 89, 105, 105, 143, 143, 151, 151, 160, 160, 204, 204, 232, 232, 238, 238, 247, 247, 291, 291, 303, 303, 346, 346, 361, 361, 369, 369, 408, 408, 535, 535, 650, 650, 665, 665, 779, 779, 830, 830]}}, "density_of_states": {"bin_width_cm-1": 50, "percent_of_modes": [8, 13, 10, 9, 12, 6, 8, 9, 4, 1, 3, 0, 3, 6, 0, 4, 4], "percent_imaginary": 0.2}, "mean_frequency_cm-1": null, "zero_point_energy_meV_per_atom": null, "vibrational_entropy_J_per_K_mol_atoms": null, "isochoric_heat_capacity_J_per_K_mol_atoms": null}, "structure": {"cell": {"a": 7.478, "b": 9.871, "c": 8.106, "beta": 115.86}, "sites": [["Tl", "4e", 0, 0.3319, 0.25], ["Pa", "4a", 0, 0, 0], ["Ge", "4e", 0, 0.688, 0.25], ["O", "4e", 0, 0.0617, 0.25], ["O", "8f", 0.0809, 0.2063, 0.6195], ["O", "8f", 0.1956, 0.4187, 0.8919]], "relaxed_in": "r²SCAN", "starting_structure": "a calculated one from the Alexandria database"}, "ground_state": {"method": "r²SCAN", "program": "our DFT code", "energy_above_hull_meV_per_atom": 25, "magnetic_order": "none"}, "notes_on_the_results": {"notes": ["The force constants are from frozen waves at 6 distinct wavevectors, on a superlattice that is at least 12 Å across. One more wave was calculated, where the interpolation was imaginary.", "There are imaginary modes at 1 of the 7 wavevectors that were calculated. The lowest calculated mode is 18i cm⁻¹ at q = (0, 2/5, 0). It has 39% of its kinetic energy on Tl, 27% on Pa, 20% on O and 14% on Ge, and moves the atoms mostly along c. O moves furthest. So the crystal would probably distort at 0 K, unless zero-point motion prevents it. Heat can make such a structure stable, which harmonic phonons can't show. The interpolation between the waves goes down to 31i cm⁻¹, which may be its own error.", "At q = (0, 2/5, 0) it gave 30i, and a frozen wave 18i.", "The optical frequencies at Γ are without the shift of the longitudinal modes, which takes none above the highest.", "The sums over the modes don't count as values, since they need every mode to be real. With every imaginary mode, which is 0.2% of all, taken as a real one of the same size, the sums over the zone give a mean frequency of 302 cm⁻¹, a zero-point energy of 56.3 meV per atom, and at 298 K an entropy of 27.5 and a heat capacity of 20.1 J/(K·mol of atoms). The lowest gap in the spectrum runs from 442 to 458 cm⁻¹.", "The dispersion's lines are in the reciprocal axes of the conventional cell, and run from Γ up to the wave that doubles the primitive cell. A point with * is interpolated, which is least sure for the lowest branches, and can make a real mode imaginary. At ζ = 0 the longitudinal modes have their shift for that direction. A mode with * that lies below the lowest calculated one may be the interpolation's own error. Here the interpolation may well make the lowest modes too soft."]}, "run_times": {"this_property": ["Our DFT code, r²SCAN single point, 2 runs (16 atoms): 22 s (72 k-points) and 26 s (100 k-points) on 4 vCPUs (Intel Xeon).", "Our DFT code, r²SCAN single point, 136 runs: from 10 s (16 atoms, 72 k-points) to 2.2 min (80 atoms, 20 k-points) on 16 vCPUs (Intel Xeon), summing to 85 min.", "Our DFT code, r²SCAN DFPT permittivity and Born charges with their ground state (16 atoms, 63 k-points): 4.4 min on 16 vCPUs (Intel Xeon).", "phonopy, phonon spectrum and thermal properties from given force constants (16 atoms): 5 s on 4 vCPUs (AMD EPYC).", "phonopy, phonon density of states from given force constants (16 atoms): 3 s on 4 vCPUs (AMD EPYC).", "phonopy, phonon dispersion from given force constants (16 atoms): 2 s on 4 vCPUs (AMD EPYC).", "Together these used 24 vCPU-hours."]}}